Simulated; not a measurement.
{"formula": "Ru2FeGa", "space_group": "P4/mmm", "property": "magnetic ground state among collinear orders", "method": {"name": "r²SCAN", "program": "dft", "known_error": "On metals of V to Ni other than oxides and halides in our tests, it told rightly whether a magnet has a net moment or is an antiferromagnet in 82 of 96, made strong magnets' net moments 14% too large on average, and gave moments to 13 of 22 that have no magnetic order. Its competing phases and elements may have used any of our builds. Put on one zero, their energies agreed within 0.13 meV per atom in nine of ten, but about one magnetic run in fifty ended in another state."}, "notes": ["The moments are spins alone, and a site's is that within a sphere whose radius is about 0.4 of its atom's shortest bond.", "r²SCAN puts the magnetic metals Cr, Fe and Co too low in energy beside many of their compounds, so one that has been made can seem unstable, most of all where that element is among its competing phases.", "Plain r²SCAN's moments in the antiferromagnetic metals that we tested were about right where the measured ones are large, but 1 to 2 μB too high where those are about 2 μB or less. Plain r²SCAN also gives moments, small or large, to many metals that have no magnetic order."], "caution": "Some of these results are doubtful; see the notes after them.", "structure": {"cell": {"a": 2.994, "c": 5.91}, "sites": [["Ru", "2g", 0, 0, 0.2488], ["Fe", "1c", 0.5, 0.5, 0], ["Ga", "1d", 0.5, 0.5, 0.5]], "relaxed_in": "r²SCAN", "starting_structure": "a calculated one from the Alexandria database"}, "values": {"magnetic_order": "antiferromagnetic", "kind_of_order_is_decided_in_this_method": true, "net_moment_μB_per_formula_unit": 0.0, "site_moments_μB": {"Ru": [0.41, -0.41], "Fe": [3.17, -3.17]}, "list_of_orders": [{"order": "the ground state's order (spins opposed in none of the Fe–Fe pairs at 2.99 Å, none at 4.23 Å and all at 5.92 Å)", "energy_meV_per_magnetic_atom": -32}, {"order": "spins opposed in half of the Fe–Fe pairs at 2.99 Å, half at 4.23 Å and none at 5.92 Å", "energy_meV_per_magnetic_atom": -16.6}, {"order": "parallel spins", "energy_meV_per_magnetic_atom": 0}, {"order": "spins opposed in half of the Fe–Fe pairs at 2.99 Å, all at 4.23 Å and all at 5.92 Å", "energy_meV_per_magnetic_atom": 55}, {"order": "spins opposed in all of the Fe–Fe pairs at 2.99 Å, none at 4.23 Å and none at 5.92 Å", "energy_meV_per_magnetic_atom": 58}]}, "ground_state": {"method": "r²SCAN", "program": "dft", "energy_above_hull_meV_per_atom": 50}, "notes_on_the_results": {"notes": ["By their coarse meshes of k-points, the list's energies can be several meV off.", "The crystal lies 50 meV per atom above another structure of this formula, one from the Materials Project in space group Fm-3m.", "Spins are parallel out to 4.23 Å, and opposed in all of the Fe–Fe pairs at 5.91 Å and in none at 5.99 Å. The spins form alternating (001) layers, 5.9 Å apart.", "This is the lowest state found from eight collinear starts. The list's distances and energies, per Fe, are from rougher runs with fewer k-points, on the structure relaxed from parallel spins. With the two compared states relaxed and with the full k-points, this state lies 32 meV per Fe below parallel spins. The list leaves out further states, from +56 up.", "By our own fit to the orders' energies, the couplings compete. So a non-collinear order, which this search leaves out, is likely to be lower."]}}